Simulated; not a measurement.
{"formula": "Sr3InGaSi2", "space_group": "Imm2", "property": "electric field gradients and quadrupole couplings", "method": {"name": "r²SCAN", "program": "dft", "known_error": "In our tests on 74 crystals, 83 quadrupole couplings of various elements lay typically 10% from the measured ones, and within 25% four times in five, though small ones can be far off."}, "notes": ["The gradients are for atoms at rest. Vzz is the tensor's principal value of largest size. A coupling is the size of eQVzz/h, for the isotope's tabulated quadrupole moment Q (Stone, IAEA, INDC(NDS)-0833, 2021). A site's number counts its element's sites in the structure's order.", "Spin–orbit coupling is left out, which can move the gradients at and beside In. In our tests it moved some heavy elements' by next to nothing, and Bi's in Bi₂Se₃ by over half."], "caution": "Some of these results are doubtful; see the notes after them.", "structure": {"cell": {"a": 4.25, "b": 4.832, "c": 19.46}, "sites": [["Sr", "2a", 0, 0, 0], ["Sr", "2a", 0, 0, 0.3702], ["Sr", "2b", 0, 0.5, 0.6788], ["In", "2b", 0, 0.5, 0.2488], ["Ga", "2b", 0, 0.5, 0.1136], ["Si", "2a", 0, 0, 0.5446], ["Si", "2a", 0, 0, 0.8291]], "relaxed_in": "r²SCAN", "starting_structure": "a calculated one from the Open Quantum Materials Database"}, "values": {"sites": {"Sr1": {"Vzz_1e21_V_per_m2": -0.56, "asymmetry": 0.69, "isotope": "87Sr", "quadrupole_coupling_size_MHz": 4.16, "highest_NQR_line_MHz": 0.666}, "Sr2": {"Vzz_1e21_V_per_m2": -0.75, "asymmetry": 0.36, "isotope": "87Sr", "quadrupole_coupling_size_MHz": 5.56, "highest_NQR_line_MHz": 0.916}, "Sr3": {"Vzz_1e21_V_per_m2": -3.66, "asymmetry": 0.4, "isotope": "87Sr", "quadrupole_coupling_size_MHz": 27.0, "highest_NQR_line_MHz": 4.44}, "In": {"Vzz_1e21_V_per_m2": 5.61, "asymmetry": 0.74, "isotope": "115In", "quadrupole_coupling_size_MHz": 105, "highest_NQR_line_MHz": 16.7}, "Ga": {"Vzz_1e21_V_per_m2": 1.44, "asymmetry": 0.32, "Vzz_axis": "along b", "isotope": "69Ga", "quadrupole_coupling_size_MHz": 5.94, "highest_NQR_line_MHz": 3.02}, "Si1": {"Vzz_1e21_V_per_m2": 1.87, "asymmetry": 0.89}, "Si2": {"Vzz_1e21_V_per_m2": -1.47, "asymmetry": 0.04}}}, "ground_state": {"method": "r²SCAN", "program": "dft", "energy_above_hull_meV_per_atom": 42, "magnetic_order": "none"}, "notes_on_the_results": {"notes": ["By Löwdin's projections, Ga's p orbital along the axis of Vzz holds 0.86 electrons, and the two across it 0.74 each on average. These counts move charge from anions to cations, so they compare only between sites with like neighbours, and to about 0.03 electron. In our tests an imbalance of under 0.2 electron followed the gradient poorly.", "At Sr1, Sr2, Sr3, In, Si1 and Si2, a coarser mesh of k-points may change the gradient by up to a quarter, or by 0.04 × 10²¹ V/m² where it is small.", "Where the asymmetry is near 1, Vzz's sign and axis say little."]}, "run_times": {"this_property": ["r²SCAN single point with electric field gradients, 2 runs (7 atoms): 15 s (1,125 k-points) and 16 s (2,160 k-points) on 16 vCPUs (AMD EPYC).", "r²SCAN single point (7 atoms, 480 k-points): 28 s on 4 vCPUs (AMD EPYC).", "Together these used 10 vCPU-minutes."]}}